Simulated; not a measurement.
{"formula": "Sr2Ir3Sb4", "space_group": "Fmmm", "property": "orbital make-up of the electronic states", "method": {"name": "r²SCAN, with Löwdin's projections of the states", "program": "our DFT code", "known_error": "In our tests on 61 crystals, our DFT code and VASP agreed within 0.05 eV on a centre and 1 point on a share nine times in ten, but another choice of orbitals often changes a share by 10 to 60% of itself, and typically moves a centre by 0.1 eV, or by 0.3 for an early metal's d and 0.7 for a metal's p."}, "notes": ["Our DFT code projects the states on free atoms' orbitals, made orthogonal by Löwdin's method, and our own script averages over energy, so counts and shares are approximate.", "A shell's centre is the mean energy of the middle 80% of its filled states, over all its element's atoms, and its marks are the means around their 10% and 90% points. Its count includes its share of the bonds, so a formally empty shell has one too.", "Energies are from the Fermi level, and states are counted down to −12 eV, or −17 for Sb 5s and Sb 5p. A shell may have gaps between its marks, so its centre is a mean and needn't be a level. Weight in a distant band can pull a mark far out, and the centre too.", "Densities of states are of both spins, and are converged to about 5%, except beside narrow peaks and in dips. Those at the Fermi level are averaged over about 0.1 eV, so beside a steep edge they take in its tail.", "The rest of the states lies in shells that aren't named, such as most elements' outer s, or in no orbital, as between the atoms. Most metals' empty p shells aren't projected on, so their neighbours' counts and shares take in part of that weight.", "The empty d shell of Sr is projected on for the shares, and not for the counts.", "The d shell of Sr is wide enough to take in part of the neighbours' states, so its weight at the Fermi level can be too high.", "These states are calculated without spin–orbit coupling, which would split Ir 5d and Sb 5p."], "values": {"filled_shells": {"Ir 5d": {"electrons_per_atom": 8.2, "centre_eV": -3.13, "lower_mark_eV": -5.4, "upper_mark_eV": -1.5}, "Sb 5s": {"electrons_per_atom": 1.7, "centre_eV": -9.86, "lower_mark_eV": -11.7, "upper_mark_eV": -3.9}, "Sb 5p": {"electrons_per_atom": 3.6, "centre_eV": -3.73, "lower_mark_eV": -6.5, "upper_mark_eV": -1.1}}, "states_at_the_fermi_level_per_eV_per_atom": 0.55, "mean_states_per_eV_per_atom_in_ranges_from_the_fermi_level": {"−1.5 to 0 eV": 0.4, "−0.3 to 0 eV": 0.32, "0 to 0.3 eV": 0.62, "0 to 1.5 eV": 0.57}, "shares_at_the_fermi_level_percent": {"Ir 5d": 48, "Sb 5p": 31, "Sr 4d": 13, "Sb 5s": 2, "the rest": 5}, "states_at_the_fermi_level_per_eV_per_atom_of_its_element": {"Sr 4d": 0.33, "Ir 5d": 0.8, "Sb 5s": 0.028, "Sb 5p": 0.39}}, "structure": {"cell": {"a": 5.964, "b": 10.538, "c": 13.769}, "sites": [["Sr", "8i", 0, 0, 0.3731], ["Ir", "4a", 0, 0, 0], ["Ir", "8e", 0.25, 0.25, 0], ["Sb", "16m", 0, 0.1608, 0.1459]], "relaxed_in": "r²SCAN", "starting_structure": "a calculated one from the Alexandria database"}, "ground_state": {"method": "r²SCAN", "program": "our DFT code", "energy_above_hull_meV_per_atom": 129, "magnetic_order": "none"}, "notes_on_the_results": {"notes": ["Within 1.5 eV of the Fermi level the density of states, per eV and atom and averaged over about 0.1 eV, is highest (0.97) at the lower end of that range. Within 1.5 eV of the Fermi level it is lowest (0.11) at −0.40 eV."]}, "run_times": {"this_property": ["Our DFT code, r²SCAN single point with density of states, 2 runs (9 atoms, 8×8×8 k-mesh, 14×14×14 k-mesh for the density of states): 36 to 37 s each on 16 vCPUs (AMD EPYC).", "Of these, the runs added for the analysis of the shells (methods run: r²SCAN) used 9.9 vCPU-minutes.", "Of these, the runs added for the analysis of the Fermi level (methods run: r²SCAN) used 9.6 vCPU-minutes.", "A calculation may also rest on runs that weren't added for it."]}}